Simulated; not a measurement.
{"formula": "NiAl14", "space_group": "P4_2/mnm", "property": "Bader charges", "method": {"name": "r²SCAN, with Bader's analysis of the density", "program": "our DFT code", "known_error": "In our tests on over 100 crystals, our DFT code's and VASP's mean charges of an element differed by 0.01 e in the median, and by about 0.3 e at most, in perchlorates, where our DFT code's match a calculation with all the electrons."}, "notes": ["Sites are numbered by element in the order of the structure's list, and are given only where an element's atoms differ by 0.05 e or more.", "A Bader charge is not an oxidation state: in a salt it's usually smaller, and in an alloy it also counts how the atoms share the space.", "Our own script averages the atoms' charges, and gives any maximum of the density on a bond between two like atoms of a non-metal or metalloid to those atoms.", "Electrons between the atoms, as in an electride, count as an atom's unless the density has a maximum there."], "structure": {"cell": {"a": 9.61, "c": 5.059}, "sites": [["Ni", "2a", 0, 0, 0], ["Al", "4f", 0.4036, 0.4036, 0], ["Al", "8i", 0.0652, 0.7437, 0], ["Al", "8i", 0.132, 0.4569, 0], ["Al", "8j", 0.1753, 0.1753, 0.251]], "relaxed_in": "r²SCAN", "starting_structure": "a calculated one from the Open Quantum Materials Database"}, "values": {"mean_charges_e": {"Ni": -1.83, "Al": 0.13}, "charges_of_unlike_sites_e": {"Al1": 0.45, "Al2": 0.07, "Al3": 0.01, "Al4": 0.15}, "mean_basin_volumes_Å3": {"Ni": 19.7, "Al": 15.3}}, "ground_state": {"method": "r²SCAN", "program": "our DFT code", "energy_above_hull_meV_per_atom": 107, "magnetic_order": "none"}, "run_times": {"this_property": ["Our DFT code, r²SCAN single point with Bader charges (30 atoms, 180 k-points): 49 s on 16 vCPUs (Intel Xeon)."]}}